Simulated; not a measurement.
{"formula": "CrWF6", "space_group": "R-3", "property": "magnetic ground state among collinear orders", "method": {"name": "r²SCAN+U (U = 1 eV on Cr and 3 eV on W)", "program": "dft", "known_error": "On oxides and halides with a U in our tests, it told rightly whether a magnet has a net moment or is an antiferromagnet in 158 of 184, missed measured ordered moments by 0.3 μB on average, and gave an order to 10 of 11 that really have none. Its competing phases and elements may have used any of our builds. Put on one zero, their energies agreed within 0.13 meV per atom in nine of ten, but about one magnetic run in fifty ended in another state."}, "notes": ["The moments are spins alone, and a site's is that within a sphere whose radius is about 0.4 of its atom's shortest bond. That holds only a third to three quarters of a 4d or 5d ion's spin.", "The values with spin–orbit coupling rest on a further run, with no atom moved and the spins started along c. All the others leave it out.", "The gap in r²SCAN+U may be too narrow, but a U on Mo or W can also open a gap in a crystal that is really a metal.", "The magnetic orders were compared without spin–orbit coupling, which is strong on W, and can change which is lowest."], "caution": "Some of these results are doubtful; see the notes after them.", "structure": {"cell": {"a": 5.065, "c": 13.953}, "sites": [["Cr", "3a", 0, 0, 0], ["W", "3b", 0, 0, 0.5], ["F", "18f", 0.0159, 0.3715, 0.7463]], "relaxed_in": "r²SCAN+U (U = 1 eV on Cr and 3 eV on W)", "starting_structure": "a calculated one from the Open Quantum Materials Database"}, "values": {"magnetic_order": "ferrimagnetic", "kind_of_order_is_decided_in_this_method": false, "net_moment_μB_per_formula_unit": 0.0, "site_moments_μB": {"Cr": 2.36, "W": -1.51}, "with_spin_orbit": {"sizes_of_spin_moments_μB": {"Cr": 2.36, "W": 1.49}}, "without_it_on_the_same_k_points": {"sizes_of_spin_moments_μB": {"Cr": 2.36, "W": 1.51}}, "list_of_orders": [{"order": "the ground state's order (spins opposed in all of the Cr–W pairs at 3.72 Å, none of the W–W pairs at 5.04 Å and none of the Cr–Cr pairs at 5.48 Å)", "energy_meV_per_magnetic_atom": -0.8}, {"order": "spins opposed in half of the Cr–W pairs at 3.72 Å, none of the W–W pairs at 5.04 Å and none of the Cr–Cr pairs at 5.48 Å", "energy_meV_per_magnetic_atom": -0.3}, {"order": "parallel spins", "energy_meV_per_magnetic_atom": 0}]}, "ground_state": {"method": "r²SCAN+U", "program": "dft", "energy_above_hull_meV_per_atom": 0}, "notes_on_the_results": {"notes": ["By their coarse meshes of k-points, the list's energies can be several meV off.", "The crystal's relaxation began in space group P-1 with 8 atoms in the primitive cell, and ended within 0.03 Å of the higher symmetry of space group R-3.", "The magnetic order is undecided, since the lowest states are too close to rank with confidence. One of them has a net moment of 3.0 μB per formula unit, and the values are for another. Spins are opposed in all of the Cr–W pairs at 3.74 Å and in none of the Cr–Cr pairs at 5.07 Å.", "This is the lowest state found from nine collinear starts. The list's distances and energies, per Cr or W atom, are from rougher runs with fewer k-points, on the structure relaxed from parallel spins. With the two compared states relaxed and with the full k-points, this state lies 3.5 meV per Cr or W atom below parallel spins. In the rougher runs, an opposed order at +0.6 meV per Cr or W atom has a gap in r²SCAN+U that is 0.32 eV wider than parallel spins'. The list leaves out further states, from +0.2 up."]}}